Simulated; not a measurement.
{"formula": "SrHfVO5", "space_group": "C2/c", "property": "lattice thermal conductivity", "of": {"temperature_K": 300}, "method": {"name": "harmonic phonons by finite displacements in r²SCAN+U", "program": "Our DFT code for the forces and phonopy 4.13 for the interpolation, with our own scripts for the force constants and sums", "known_error": "In our tests of r²SCAN, 11 of 136 crystals with a measured structure had an imaginary mode, and in 7 crystals whose lowest mode was at 20i to 73i cm⁻¹, VASP's lay within 9 cm⁻¹ of it."}, "notes": ["Wavevectors q are in the reciprocal axes of the conventional cell.", "The values leave out spin–orbit coupling.", "The remaining notes are on the crystal's structure and ground state.", "r²SCAN+U can choose the wrong magnetic order, or give one to a crystal that really has none.", "A U can give moments to a compound with one d electron that really has none, as it does the metal SrVO₃, and VO₂, whose ions really pair."], "caution": "The crystal's structure or ground state is in some doubt; see the notes after the results.", "values": {"conductivity_W_per_m_K": null}, "structure": {"cell": {"a": 6.863, "b": 9.468, "c": 7.537, "beta": 112.28}, "sites": [["Sr", "4e", 0, 0.3279, 0.25], ["Hf", "4a", 0, 0, 0], ["V", "4e", 0, 0.6792, 0.25], ["O", "4e", 0, 0.0733, 0.25], ["O", "8f", 0.0953, 0.2053, 0.61], ["O", "8f", 0.1785, 0.4412, 0.915]], "relaxed_in": "r²SCAN+U (U = 1 eV on V)", "starting_structure": "a calculated one from the Alexandria database"}, "ground_state": {"method": "r²SCAN+U", "program": "our DFT code", "energy_above_hull_meV_per_atom": 66, "magnetic_order": "ferromagnetic", "kind_of_order_is_decided_in_this_method": false}, "notes_on_the_results": {"notes": ["No conductivity was calculated, since the Boltzmann equation needs every phonon to be real.", "There are imaginary modes at 1 of the 7 wavevectors that were calculated. The lowest calculated mode is 11i cm⁻¹ at q = (0, 2/3, 0). It has 76% of its kinetic energy on Sr, and moves the atoms mostly along c. Sr moves furthest. So the crystal would probably distort at 0 K, unless zero-point motion prevents it. Heat can make such a structure stable, which harmonic phonons can't show. The interpolation between the waves goes down to 21i cm⁻¹, which may be its own error.", "The remaining notes are on the crystal's structure and ground state.", "The magnetic order is undecided, since the lowest states are too close to rank with confidence.", "The gap depends on the order: in r²SCAN+U and on the same k-points, another state, with opposed spins and no net moment, has a gap that is 0.31 eV wider."]}, "run_times": {"this_property": ["Our DFT code, r²SCAN+U single point, 151 runs (spin-polarised): from 39 s (16 atoms, 240 k-points) to 8.9 min (48 atoms, 80 k-points) on 16 vCPUs, summing to 8.7 h.", "Our DFT code, PBEsol+U single point, 4 runs (16 atoms, spin-polarised): from 8 s (24 k-points, light settings) to 15 s (45 k-points) on 4 vCPUs (Intel Xeon), summing to 46 s.", "Our DFT code, PBEsol+U single point, 2 runs (16 atoms, spin-polarised): 9 s (192 k-points) and 9 s (180 k-points) on 16 vCPUs (AMD EPYC).", "Our DFT code, PBEsol+U search for the lowest filling of the orbitals, 2 runs (16 atoms, 18 k-points, spin-polarised, light settings): 10 to 88 s each on 4 vCPUs (Intel Xeon).", "Our DFT code, PBEsol+U relaxation (16 atoms, 100 k-points, spin-polarised, 6 steps): 17 s on 16 vCPUs (AMD EPYC).", "Our DFT code, PBEsol+U single point with band energies, 2 runs (16 atoms, 180 k-points, spin-polarised): 9 s (bands at 20 k-points) and 31 s (bands at 196 k-points) on 16 vCPUs.", "Our DFT code, PBEsol+U DFPT permittivity and Born charges with their ground state (16 atoms, 96 k-points, further k-points of its own for the field's response, spin-polarised): 2.7 min on 16 vCPUs (Intel Xeon).", "phonopy, phonon spectrum and thermal properties from given force constants (16 atoms): 5 s on 4 vCPUs (AMD EPYC).", "phonopy, phonon density of states from given force constants (16 atoms): 2 s on 4 vCPUs (AMD EPYC).", "Together these used 140 vCPU-hours."]}}